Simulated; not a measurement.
{"formula": "Rh2PtSb", "space_group": "P4/mmm", "property": "Mössbauer parameters", "of": {"nucleus": "121Sb"}, "method": {"name": "r²SCAN", "program": "dft", "known_error": "In our tests its isomer shifts missed 16 measured ones by 0.5 mm/s on average, and its quadrupole couplings missed 83 measured ones of various elements, three of them Sb's, by 10% in the median."}, "notes": ["The parameters are for atoms at rest. Velocities are for the γ ray of 37.13 keV. The coupling is eQVzz, for the ground level's tabulated quadrupole moment Q of −543 mb (Stone, IAEA, INDC(NDS)-0833, 2021).", "The isomer shift is against InSb, from the density at the nucleus by a straight line that is fitted to the measured shifts of 16 sites. In our tests that line put InSb itself at +0.47 mm/s, and not at zero. How well it ranks similar crystals hasn't been tested.", "Spin–orbit coupling is left out, which can move the gradients at and beside Pt and Sb. In our tests it moved some heavy elements' by next to nothing, and Bi's in Bi₂Se₃ by over half."], "structure": {"cell": {"a": 4.004, "c": 3.874}, "sites": [["Rh", "2e", 0, 0.5, 0.5], ["Pt", "1a", 0, 0, 0], ["Sb", "1c", 0.5, 0.5, 0]], "relaxed_in": "r²SCAN", "starting_structure": "a calculated one from the Alexandria database"}, "values": {"sites": {"Sb": {"isomer_shift_mm_per_s": 1.51, "quadrupole_coupling_mm_per_s": 2.83, "Vzz_1e21_V_per_m2": -6.44, "asymmetry": 0, "Vzz_axis": "along c"}}}, "ground_state": {"method": "r²SCAN", "program": "dft", "energy_above_hull_meV_per_atom": 14, "magnetic_order": "none"}, "notes_on_the_results": {"notes": ["By Löwdin's projections, Sb's valence shell holds 1.59 s and 3.08 p electrons, of which the p orbital along the axis of Vzz holds 1.04 electrons, and the two across it 1.02 each on average. These counts move charge from anions to cations, so they compare only between sites with like neighbours, and to about 0.03 electron. In our tests an imbalance of under 0.2 electron followed the gradient poorly. In a few test crystals an s electron was worth about −19 mm/s of shift, and a p electron +1."]}, "run_times": {"this_property": ["r²SCAN single point with electric field gradients (4 atoms, 15,680 k-points): 16 s on 16 vCPUs (AMD EPYC).", "r²SCAN single point with electric field gradients (4 atoms, 6,000 k-points): 20 s on 4 vCPUs (AMD EPYC).", "r²SCAN single point (4 atoms, 3,380 k-points): 17 s on 4 vCPUs (AMD EPYC).", "Together these used 6.7 vCPU-minutes."]}}